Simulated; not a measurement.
{"title": "Zn dissolved in CsCl-type RuSi", "series": ["Guests in CsCl-type RuSi, between the sites", "Guests in CsCl-type RuSi, on the Ru site", "Guests in CsCl-type RuSi, on the Si site", "Zn in silicides, between the sites", "Zn in silicides, on a metal's site", "Zn in silicides, on a non-metal's site"], "method": "Plane-wave PAW DFT in our DFT code, in a neutral periodic cell of the ideal crystal, of fixed size, at 0 K, with no zero-point energy or spin–orbit coupling. The learned potential PET-OMat-S 1.0 proposed starting structures, and gives none of the values. r²SCAN relaxed them with quicker settings: a 2×2×2 k-mesh, a smearing of 0.2 eV, coarser grids, larger cores for a host's late metals, and plane waves that fade out around 390 eV. r²SCAN's energies are single points at those structures, on a 6×6×6 mesh (interpolated from a coarser one) with that cutoff at 450 eV and a search for lower electronic and magnetic states, and are extrapolated from a smearing of 0.1 eV to none. PBEsol, RPBE and optB86b-vdW gave single points on the coarse mesh, with spin only where r²SCAN has moments and with those structures stretched to each one's own lattice, and take r²SCAN's correction for the mesh.", "definitions": "A solution energy is that of putting one guest atom in the crystal, and is positive where that costs energy. The guest comes from hexagonal close-packed Zn. A removed host atom goes to a reservoir at either of two limits. Each is where the host meets that pure element (hexagonal close-packed Ru; diamond-cubic Si) or, if that comes first, where the other element's vacancies cost nothing. Each method has its own limits, which are named as in r²SCAN. These are outer bounds, which ignore antisites, the host's other compounds and any that the guest would form. A relaxation volume is by how much the defect would swell a free crystal, from the cell's pressure. The strain energy is roughly what that swelling would take off the solution energy, and hasn't been taken off. A route's highest saddle includes the making of any vacancy, and so is its activation energy in equilibrium, along its easiest direction. Routes and sites that aren't listed aren't compared, and may be lower.", "known_errors": "These solution energies haven't been checked against measurements. Interstitials' barriers in compounds haven't been checked against measurements. In compounds, activation energies were on average 51% off the measured ones, and 9 of 10 were too high. That misses our mark for the values. In tests, a final mesh 1.6 times as dense moved 9 solution energies by 0.03 eV on average (0.9% of their size, and 0.06 eV at most). Cells of twice the size moved 15 solution energies by 0.05 eV on average (1.4% of their size, and 0.19 eV at most). VASP in our DFT code's place moved 9 solution energies by 0.01 eV on average (0.3% of their size, and 0.03 eV at most).", "doubts": ["Some of these results are doubtful; see the notes after them."], "host": {"name": "CsCl-type RuSi", "structure": "CsCl type", "space_group": "Pm-3m (221)", "r²SCAN lattice constants, Å": [2.914, 2.914, 2.914], "r²SCAN bulk modulus, GPa": 279, "supercell": "108 sites, at least 12.36 Å from their images", "formation energy, eV per atom": {"r²SCAN": -0.65, "PBEsol": -0.71, "RPBE": -0.6, "optB86b-vdW": -0.59}, "r²SCAN mean Bader charges, e": {"Ru": -0.78, "Si": 0.78}, "r²SCAN chemical potentials, in eV from the pure elements'": {"Si-rich": {"Ru": -1.3, "Si": 0.0}}}, "sites": {"on the Ru site": {"solution energy, eV": {"against pure Ru": {"r²SCAN": 3.45, "PBEsol": 3.22, "RPBE": 3.18, "optB86b-vdW": 3.19}, "Ru-rich (where Si vacancies cost nothing)": {"r²SCAN": 2.42, "PBEsol": 2.71, "RPBE": 2.45, "optB86b-vdW": 2.61}, "Si-rich": {"r²SCAN": 2.15, "PBEsol": 1.79, "RPBE": 1.98, "optB86b-vdW": 2.01}}, "agreement": "r²SCAN, PBEsol, RPBE and optB86b-vdW put its value against pure Ru from 3.18 to 3.45 eV, a spread of 8% of r²SCAN's value.", "in r²SCAN": {"guest's nearest atoms' distances, Å": {"Si": [2.56, 2.56, 2.56, 2.56, 2.56, 2.56, 2.56, 2.56], "Ru": [2.9, 2.9, 2.9, 2.9, 2.9, 2.9]}, "guest's Bader charge, e": 0.31, "guest's Bader volume, Å³": 10.5, "guest's moment, μB": 0.0, "relaxation volume, Å³": 2.6, "those distances in the perfect crystal, Å": {"Si": [2.52, 2.52, 2.52, 2.52, 2.52, 2.52, 2.52, 2.52], "Ru": [2.91, 2.91, 2.91, 2.91, 2.91, 2.91]}, "guest's distance from the site, Å": 0.0, "largest move of a host atom, Å": 0.04, "strain energy of the fixed cell, eV": 0.0, "atoms around the guest (x y z from it, Å)": "Si -1.48 -1.48 -1.48; Si -1.48 -1.48 1.48; Si 1.48 -1.48 -1.48; Si -1.48 1.48 -1.48; Si 1.48 -1.48 1.48; Si -1.48 1.48 1.48; Si 1.48 1.48 1.48; Si 1.48 1.48 -1.48; Ru -2.90 0.00 0.00; Ru 0.00 -2.90 0.00; Ru 0.00 2.90 0.00; Ru 2.90 0.00 0.00; Ru 0.00 0.00 -2.90; Ru 0.00 0.00 2.90"}}, "on the Si site": {"solution energy, eV": {"against pure Si": {"r²SCAN": 0.06, "PBEsol": 0.46, "RPBE": 0.33, "optB86b-vdW": 0.24}, "Ru-rich (where Si vacancies cost nothing)": {"PBEsol": -0.46, "RPBE": -0.14, "optB86b-vdW": -0.36}, "Si-rich": {"r²SCAN": 0.06, "PBEsol": 0.46, "RPBE": 0.33, "optB86b-vdW": 0.24}}, "in r²SCAN": {"guest's nearest atoms' distances, Å": {"Ru": [2.58, 2.59, 2.59, 2.59, 2.59, 2.59, 2.59, 2.59], "Si": [2.88, 2.88, 2.88, 2.88, 2.88, 2.88]}, "guest's Bader charge, e": 0.51, "guest's Bader volume, Å³": 9.6, "guest's moment, μB": 0.0, "relaxation volume, Å³": 0.1, "those distances in the perfect crystal, Å": {"Ru": [2.52, 2.52, 2.52, 2.52, 2.52, 2.52, 2.52, 2.52], "Si": [2.91, 2.91, 2.91, 2.91, 2.91, 2.91]}, "guest's distance from the site, Å": 0.0, "largest move of a host atom, Å": 0.06, "strain energy of the fixed cell, eV": 0.0, "atoms around the guest (x y z from it, Å)": "Ru -1.49 -1.49 1.49; Ru 1.49 1.49 1.49; Ru -1.49 1.49 1.49; Ru 1.49 -1.49 1.49; Ru 1.49 1.49 -1.49; Ru -1.49 -1.49 -1.49; Ru 1.49 -1.49 -1.49; Ru -1.49 1.49 -1.49; Si 0.00 0.00 2.88; Si 2.88 0.00 0.00; Si 0.00 -2.88 0.00; Si 0.00 0.00 -2.88; Si -2.88 0.00 0.00; Si 0.00 2.88 0.00"}}, "added, as an interstitial": {"solution energy, eV": {"r²SCAN": 6.58, "PBEsol": 6.67, "RPBE": 6.08, "optB86b-vdW": 6.15}, "agreement": "r²SCAN, PBEsol, RPBE and optB86b-vdW put it from 6.08 to 6.67 eV, a spread of 9% of r²SCAN's value.", "in r²SCAN": {"form": "The guest is on a site of Si, 0.13 Å from its centre. An atom of Si (2.7 Å from the guest) lies off the sites, 2.12 Å from an atom of Si.", "guest's nearest atoms' distances, Å": {"Ru": [2.61, 2.61, 2.63, 2.63, 2.66, 2.66, 2.68, 2.68], "Si": [2.66, 2.68, 2.95, 2.96, 2.97, 2.97, 3.0]}, "guest's moment, μB": 0.0, "relaxation volume, Å³": 25.0, "atoms around the guest (x y z from it, Å)": "Ru -1.55 -1.59 -1.38; Ru 1.55 -1.59 -1.38; Ru -1.52 1.42 1.61; Ru 1.52 1.42 1.61; Si 0.00 1.35 -2.29; Ru -1.49 -1.56 1.57; Ru 1.49 -1.56 1.57; Ru 1.91 1.41 -1.24; Ru -1.91 1.41 -1.25; Si 0.00 2.68 0.00; Si 0.00 -0.05 2.95; Si 0.00 -2.96 0.10; Si 2.96 -0.14 0.16; Si -2.96 -0.14 0.16; Si 0.00 -0.68 -2.92", "strain energy of the fixed cell, eV": 0.41}}}, "compared": {"Ru-rich (where Si vacancies cost nothing)": {"lowest of these sites": {"r²SCAN": "Si site", "PBEsol": "Si site", "RPBE": "Si site", "optB86b-vdW": "Si site"}, "each route's highest saddle over the guest on its lowest site, eV": {"as an interstitial": {"r²SCAN": 7.73, "PBEsol": 7.8, "RPBE": 7.12, "optB86b-vdW": 7.28}, "by Ru vacancies": {"r²SCAN": 7.17, "PBEsol": 8.24, "RPBE": 6.89, "optB86b-vdW": 7.59}, "by Si vacancies": {"r²SCAN": 2.28, "PBEsol": 2.21, "RPBE": 1.95, "optB86b-vdW": 1.99}}, "lowest of these routes": {"r²SCAN": "by Si vacancies", "PBEsol": "by Si vacancies", "RPBE": "by Si vacancies", "optB86b-vdW": "by Si vacancies"}}, "Si-rich": {"lowest of these sites": {"r²SCAN": "Si site", "PBEsol": "Si site", "RPBE": "Si site", "optB86b-vdW": "Si site"}, "each route's highest saddle over the guest on its lowest site, eV": {"as an interstitial": {"r²SCAN": 7.46, "PBEsol": 6.88, "RPBE": 6.65, "optB86b-vdW": 6.68}, "by Ru vacancies": {"r²SCAN": 6.36, "PBEsol": 5.48, "RPBE": 5.48, "optB86b-vdW": 5.78}, "by Si vacancies": {"r²SCAN": 2.55, "PBEsol": 3.13, "RPBE": 2.42, "optB86b-vdW": 2.59}}, "lowest of these routes": {"r²SCAN": "by Si vacancies", "PBEsol": "by Si vacancies", "RPBE": "by Si vacancies", "optB86b-vdW": "by Si vacancies"}}}, "notes_on_the_results": {"doubts": ["In r²SCAN the guest and a vacancy on the Si sites still repel by 0.40 eV when 5.05 Å apart. If that comes from the cell's size, that site's solution, binding and activation energies are off by up to as much.", "The route by Ru vacancies has doubts, which its own record lists.", "The route by Si vacancies has doubts, which its own record lists."]}, "run_times": ["r²SCAN relaxation of the perfect supercell, in our DFT code (108 atoms): 90 s on 16 vCPUs (Intel Xeon).", "r²SCAN single points at the full cutoff, on the fine mesh with a search for lower electronic states, and on the coarse mesh, in our DFT code, 7 runs (108 to 109 atoms): 40 to 54 s each on one H100.", "single points in PBEsol, RPBE, optB86b-vdW, in our DFT code, 4 runs (108 to 109 atoms): 10 to 22 s each on one H100.", "relaxations of a reference crystal or molecule in each functional, in our DFT code, 8 runs (2 to 8 atoms): 6 to 14 s each on 8 vCPUs (AMD EPYC).", "a search for single sites' forms with the learned potential PET-OMat-S 1.0, which only proposes structures, 2 runs (108 atoms): 39 to 43 s each on 4 vCPUs (AMD EPYC).", "r²SCAN relaxations of one site, in our DFT code, 2 runs (108 atoms): 42 to 47 s each on 8 vCPUs (AMD EPYC).", "a search for forms and paths with the learned potential PET-OMat-S 1.0, which only proposes structures (109 atoms): 1,463 s on 8 vCPUs (AMD EPYC).", "a stretch of the search for the lowest path, which is many r²SCAN relaxations and elastic bands, in our DFT code (109 atoms): 497 s on one H100."]}